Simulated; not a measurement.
{"series": "CH2CC* → CH2C* + C*, on the clean faces of conductors", "what_changes": "the face", "about": "These values are gathered from the members' own records, and the series may have further members that aren't given here. A pair of members is compared in the methods that have both. The methods disagree on it if two put it in opposite orders, each by more than any stated margin, and it's otherwise too close to tell if one is within that margin. Signs are counted likewise. A percentage is null where the mean size is within the margin. Agreement between methods doesn't show that they're right.", "quantities": [{"quantity": "the reaction's energy, in eV", "methods_and_checks": ["Plane-wave PAW DFT. rev-vdW-DF2 made the structures and vibrations, from starts that learned potentials proposed, and r²SCAN+rVV10, optB88-vdW and RPBE are single points on those structures. optB88-vdW is close kin to rev-vdW-DF2, so their agreement shows little, and RPBE has no dispersion, so it binds large fragments too weakly. A star marks what is adsorbed. Each fragment is alone in its cell on a clean face, where a film that grows is crowded and rough. Energies are electronic, with no zero-point energy unless they say so. Against 9 binding energies of H, O and small molecules on Ru, Rh and Ir, derived from measurements, the mean absolute error was 0.33 eV (29% of the mean size) in rev-vdW-DF2, 0.49 (43%) in r²SCAN+rVV10, 0.33 (29%) in optB88-vdW and 0.29 (25%) in RPBE. In rev-vdW-DF2, all of them were too strong. RPBE's error is mostly that of NH₃ and two alkanes, which it binds too weakly or not at all. In rev-vdW-DF2, 7 differences between them of over 0.2 eV (0.61 on average) were 25% off, and 100% had the right sign. So rev-vdW-DF2 missed our pass mark (0.2 eV and 25%, with differences under 50% off and 85% right in sign). Trends between faces are barely tested. No measured case had a halogen, a precursor or a large ligand, or was on Mo or a compound."], "members": [{"member": "Al₃Ti(110)", "rev-vdW-DF2": 0.49, "r²SCAN+rVV10": 0.52, "optB88-vdW": 0.41, "RPBE": 0.66}, {"member": "CsCl-type RuSi(110)", "rev-vdW-DF2": 0.08, "r²SCAN+rVV10": -0.04, "optB88-vdW": 0.13, "RPBE": 0.53}, {"member": "Ru(0001)", "rev-vdW-DF2": -0.57, "r²SCAN+rVV10": -0.69, "optB88-vdW": -0.57, "RPBE": -0.53}, {"member": "β-Mo₂N(001)", "note": "CH2CC* had the program's warning on its electronic state: density in vacuum.", "rev-vdW-DF2": -0.71, "r²SCAN+rVV10": -0.67, "optB88-vdW": -0.64, "RPBE": -0.61}], "agreement": {"margin": 0.05, "all methods but RPBE": {"on_each_member's_sign": {"agree": 3, "disagree": 0, "too_close_to_tell": 1}, "on_each_pair's_order": {"agree": 5, "disagree": 0, "too_close_to_tell": 1}}, "all methods": {"on_each_member's_sign": {"agree": 3, "disagree": 0, "too_close_to_tell": 1}, "on_each_pair's_order": {"agree": 5, "disagree": 0, "too_close_to_tell": 1}}, "r²SCAN+rVV10 against rev-vdW-DF2": {"on_each_member's_sign": {"agree": 3, "disagree": 0, "too_close_to_tell": 1}, "on_each_pair's_order": {"agree": 5, "disagree": 0, "too_close_to_tell": 1}, "mean_difference": -0.0425, "mean_absolute_difference_as_percent_of_the_mean_size": 16.8, "mean_absolute_difference_in_changes_between_members_as_percent_of_their_mean_size": 14.8}, "optB88-vdW against rev-vdW-DF2": {"on_each_member's_sign": {"agree": 4, "disagree": 0}, "on_each_pair's_order": {"agree": 6, "disagree": 0}, "mean_difference": 0.01, "mean_absolute_difference_as_percent_of_the_mean_size": 10.8, "mean_absolute_difference_in_changes_between_members_as_percent_of_their_mean_size": 11.8}, "RPBE against rev-vdW-DF2": {"on_each_member's_sign": {"agree": 4, "disagree": 0}, "on_each_pair's_order": {"agree": 6, "disagree": 0}, "mean_difference": 0.19, "mean_absolute_difference_as_percent_of_the_mean_size": 41.1, "mean_absolute_difference_in_changes_between_members_as_percent_of_their_mean_size": 30.6}}}, {"quantity": "the barrier, as the rise from the reactants to the highest of them, the top and the products, in eV", "methods_and_checks": ["Plane-wave PAW DFT. rev-vdW-DF2 made the structures and vibrations, from starts that learned potentials proposed, and r²SCAN+rVV10, optB88-vdW and RPBE are single points on those structures. optB88-vdW is close kin to rev-vdW-DF2, so their agreement shows little, and RPBE has no dispersion, so it binds large fragments too weakly. A star marks what is adsorbed. Each fragment is alone in its cell on a clean face, where a film that grows is crowded and rough. Energies are electronic, with no zero-point energy unless they say so. Against 15 barriers of small molecules on Ru, Rh, Ir and NiAl, derived from measurements (three are those of functionals that match molecular beams, one of them RPBE), the mean absolute error was 0.41 eV (46% of the mean size) in rev-vdW-DF2, 0.50 (55%) in r²SCAN+rVV10, 0.35 (39%) in optB88-vdW and 0.16 (18%) in RPBE. On average rev-vdW-DF2 put the 7 from the gas 0.56 eV (77%) too low, the 5 splittings on the surface 0.29 eV (31%) too low and the 3 recombinations 0.28 eV (22%) too high. In rev-vdW-DF2, 29 differences between them of over 0.2 eV (0.87 on average) were 58% off, and 86% had the right sign. So rev-vdW-DF2 missed our pass mark (0.2 eV and 25%, with differences under 50% off and 85% right in sign). RPBE met it. Trends between faces are barely tested. No measured case had a halogen, a precursor or a large ligand, or was on Mo or a silicide."], "members": [{"member": "Al₃Ti(110)", "note": "On a rigid slab the saddle has no imaginary mode, so its lowest one is left out of the rates.", "rev-vdW-DF2": 1.05, "r²SCAN+rVV10": 1.11, "optB88-vdW": 0.97, "RPBE": 1.16}, {"member": "CsCl-type RuSi(110)", "rev-vdW-DF2": 1.48, "r²SCAN+rVV10": 1.4, "optB88-vdW": 1.59, "RPBE": 1.86}, {"member": "Ru(0001)", "rev-vdW-DF2": 1.02, "r²SCAN+rVV10": 1.01, "optB88-vdW": 1.03, "RPBE": 1.03}, {"member": "β-Mo₂N(001)", "note": "CH2CC* had the program's warning on its electronic state: density in vacuum.", "rev-vdW-DF2": 1.71, "r²SCAN+rVV10": 1.85, "optB88-vdW": 1.69, "RPBE": 1.57}], "agreement": {"margin": 0.05, "all methods but RPBE": {"on_each_member's_sign": {"agree": 4, "disagree": 0}, "on_each_pair's_order": {"agree": 5, "disagree": 1}}, "all methods": {"on_each_member's_sign": {"agree": 4, "disagree": 0}, "on_each_pair's_order": {"agree": 4, "disagree": 2}}, "r²SCAN+rVV10 against rev-vdW-DF2": {"on_each_member's_sign": {"agree": 4, "disagree": 0}, "on_each_pair's_order": {"agree": 5, "disagree": 0, "too_close_to_tell": 1}, "mean_difference": 0.0275, "mean_absolute_difference_as_percent_of_the_mean_size": 5.5, "mean_absolute_difference_in_changes_between_members_as_percent_of_their_mean_size": 29.2}, "optB88-vdW against rev-vdW-DF2": {"on_each_member's_sign": {"agree": 4, "disagree": 0}, "on_each_pair's_order": {"agree": 5, "disagree": 0, "too_close_to_tell": 1}, "mean_difference": 0.005, "mean_absolute_difference_as_percent_of_the_mean_size": 4.2, "mean_absolute_difference_in_changes_between_members_as_percent_of_their_mean_size": 24.0}, "RPBE against rev-vdW-DF2": {"on_each_member's_sign": {"agree": 4, "disagree": 0}, "on_each_pair's_order": {"agree": 4, "disagree": 1, "too_close_to_tell": 1}, "mean_difference": 0.09, "mean_absolute_difference_as_percent_of_the_mean_size": 12.2, "mean_absolute_difference_in_changes_between_members_as_percent_of_their_mean_size": 66.4}}}]}